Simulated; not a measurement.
{"series": "A surface atom desorbs with its end groups (the surface: bare monoclinic ZrO₂(001); the earlier steps: 4 × HX on one Zr; what leaves with it: X₄; the atom: Zr)", "what_changes": "the halogen X", "about": "These values are gathered from the members' own records, and the series may have further members that aren't given here. A pair of members is compared in the methods that have both. The methods disagree on it if two put it in opposite orders, each by more than any stated margin, and it's otherwise too close to tell if one is within that margin. Signs are counted likewise. A percentage is null where the mean size is within the margin. Agreement between methods doesn't show that they're right.", "quantities": [{"quantity": "the largest rise on the whole way from the reactants to the products, any desorption included, in eV"}, {"quantity": "the reaction energy, in eV", "methods_and_checks": ["Plane-wave PAW DFT on slabs in VASP 6.6.1, with no zero-point terms. A learned potential proposed the structures, r²SCAN+rVV10 converged them, and any other method is a single point on those. This sort of step hasn't been checked against measurements. Where 17 saddles from the same search were set against experiments, mostly for small molecules on silicon and metals, r²SCAN+rVV10's energy from the gas was off by 0.38 eV on average (70% of their mean size), and too low in 16. These checks, and any counts of repeated searches, are from calculations in our DFT code, another code. The quickest 26 of 28 steps that were searched afresh in both codes had the same sort of outcome, though in one a search found only a part of the path. Their r²SCAN+rVV10 barriers and other energies differed by a mean 0.018 eV (under 2%), and by at most 0.05 eV but for two reaction energies (0.13 and 0.28 eV), whose searches probably found different products. The other 2 weren't compared. RPBE has no dispersion term, so can put a state that dispersion binds, as it does a large adsorbed molecule, far too high. The methods' agreement is therefore also counted without it."], "agreement": {"margin": 0.03, "all methods but RPBE": {"on_each_pair's_order": {"agree": 1, "disagree": 0}}, "all methods": {"on_each_pair's_order": {"agree": 1, "disagree": 0}}, "HSE06-D3(BJ) against r²SCAN+rVV10": {"on_each_pair's_order": {"agree": 1, "disagree": 0}, "mean_difference": 0.115, "mean_absolute_difference_as_percent_of_the_mean_size": 8.3}, "rev-vdW-DF2 against r²SCAN+rVV10": {"on_each_pair's_order": {"agree": 1, "disagree": 0}, "mean_difference": -0.565, "mean_absolute_difference_as_percent_of_the_mean_size": 17.7}, "RPBE against r²SCAN+rVV10": {"on_each_pair's_order": {"agree": 1, "disagree": 0}, "mean_difference": -2.59, "mean_absolute_difference_as_percent_of_the_mean_size": 81.5}}}]}